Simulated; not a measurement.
{"title": "Electromigration barriers: the Si vacancy on ZrSi(001)", "crystal": {"formula": "ZrSi", "structure": "CrB type", "space group": "Cmcm (63)", "r²SCAN conventional cell's edges in Å, and its angles": [3.769, 9.945, 3.76, 90.0, 90.0, 90.0]}, "face": "An ideal cut, bare and relaxed, with no search for a reconstruction or segregation. It has Si and Zr outermost.", "method": "Plane-wave PAW DFT, in a periodic slab of 60 atoms, 9.5 Å thick, with its lowest layers held, about 15 Å of vacuum and a dipole correction, at the perfect crystal's lattice at 0 K, with no spin–orbit coupling or zero-point energy. The learned potential PET-MAD proposed the starting structures, and gives none of the values. Structures and vibrations are r²SCAN's, without spin, with 0.25 eV of Gaussian smearing and k-points about 0.21 Å⁻¹ apart. Energies are single points on an interpolated mesh that is twice as fine, extrapolated from 0.15 eV of smearing to none, each with a search for lower electronic and magnetic states at 0.32 Å⁻¹. PBEsol and RPBE take those structures, scaled to their own volumes of the crystal. The smooth cutoff's middle is 360 eV in r²SCAN and 360 eV in the others. The vibrations of the saddle of hop 7 were run separately, in 2 minutes on an H100, and aren't among its listed runs.", "lab_check": "This method missed its lab check. The main method differed from 11 measured barriers of a metal's own adatom, on faces of Al, Cu, Ir, Rh and W, by 22% on average (9 too high), and gave no value for 1 more. Our limit for passing is 20%. Vacancies, formation energies and compounds' faces are unchecked.", "our_tests": "In r²SCAN, on pure metals, larger slabs moved 47 defects' easiest barriers on average by 5% of their mean size (0.29 eV at most, and 8 by over 10%), their formation energies by 10% (0.22 eV, and 22), and 39 activation energies by 4% (0.28 eV, and 7). Denser k-points moved barriers and activation energies by under 1% on average, and δD's prefactor by up to twofold. Compounds' faces weren't tested so. A search can miss a lower form or route. ", "about": "As this defect travels it carries 1 Si atom the other way. A migration barrier is the highest saddle of the lowest route found on which the defect advances without end, over the lowest form that has the same atoms, which needn't lie on that route. How much it carries depends on its number too, so the activation energy adds its formation energy, with atoms taken from or given to the bulk. That is an effective energy at 300 °C, with the chemical potentials that the bulk's single defects set at the exact composition. δD is its number per area in equilibrium, with its vibrations' entropy, times its diffusion coefficient and an atom's volume, on a terrace with no steps or thermal expansion. Neither δD nor the activation energy is given where it forms for under 0.15 eV in this slab, since a face with so cheap a defect wouldn't stay as it was cut. Rates are from classical harmonic transition-state theory, with the forms in equilibrium with each other, and are poor for barriers under about 0.15 eV. All methods use r²SCAN's vibrations of all the free atoms, in which any mode under 0.9 THz counts as that, but for a saddle's unstable one. Diffusion is that of a walk on the listed hops. A hop with no prefactor of its own takes that of r²SCAN's limiting one, and a form with no vibrations of its own takes the entropy of r²SCAN's lowest. The walk's count of parallel paths can be threefold off. The temperatures stand for a working chip, an accelerated test and the hottest step in making its wiring, at zero pressure. The current's force isn't calculated here. Lengths are in Å, volumes in Å³, charges in e and moments in μB. Bader charges are rough, and are left out where the program found their basins unstable.", "search": {"about": "The potential tried hops of near atoms of either element into an empty site, and of two in a chain where one alone fell back. The defect had to stay within about 5 Å across, with at most three further misplaced atoms or empty sites, and no deeper than 1.6 Å. That width left out its displaced neighbours. A second search, from another seed, went on from the first. It sought no saddle over 7 eV. r²SCAN screened the likely hops by single points, and refined the lowest routes by climbing-image elastic bands.", "on the potential": {"forms": 18, "elastic bands": 59}, "in r²SCAN": {"single points": 11, "relaxations": 6, "elastic bands": 10}}, "effective formation energy of its lowest form, eV": {"r²SCAN": 1.7, "PBEsol": 1.71, "RPBE": 1.62, "spread": "0.09 eV, or 6% of their mean size"}, "supercell": [[9.4224, 4.9724, 0.0], [0.0, 9.9448, 0.0], [0.0, 0.0, 24.0]], "top layers of the clean face, in r²SCAN": {"Si": {"mean Bader charge": -1.21}, "Zr": {"mean Bader charge": 1.3}}, "forms, with energies over each method's lowest": [{"form": 1, "energy, eV": {"r²SCAN": 0.0, "PBEsol": 0.0, "RPBE": 0.0}, "in r²SCAN": {"parts": [{"part": "Si vacancy", "site's depth under the top": 0.0, "neighbours": {"Si": "1 at 2.32", "Zr": "2 at 2.82, 2 at 2.86, 1 at 2.97"}, "neighbours in the perfect cell": {"Si": "1 at 2.42", "Zr": "4 at 2.80, 1 at 2.91"}, "neighbours' mean Bader charges": {"Si": -1.72, "Zr": 1.19}}], "structure": {"elements, in order": "Si15Zr15Si14Zr15", "positions": [[1.8845, 10.72, 6.5], [3.769, 4.1972, 8.3801], [1.8845, 10.72, 10.2602], [3.769, 5.7476, 6.5], [5.6534, 9.1696, 8.3801], [3.769, 5.7476, 10.2602], [5.6534, 10.72, 6.5], [7.5379, 4.1972, 8.3801], [5.6534, 10.72, 10.2602], [7.5379, 5.7476, 6.5], [0.0, 4.1972, 8.3801], [7.5379, 5.7476, 10.2602], [0.0, 5.7476, 6.5], [1.8845, 9.1696, 8.3801], [0.0, 5.7476, 10.2602], [1.8845, 3.5291, 6.5], [3.769, 11.3881, 8.3801], [1.8845, 3.5291, 10.2602], [3.769, 8.5015, 6.5], [5.6534, 6.4157, 8.3801], [3.769, 8.5015, 10.2602], [5.6534, 3.5291, 6.5], [7.5379, 11.3881, 8.3801], [5.6534, 3.5291, 10.2602], [7.5379, 8.5015, 6.5], [0.0, 1.4433, 8.3801], [7.5379, 8.5015, 10.2602], [0.0, 8.5015, 6.5], [1.8845, 6.4157, 8.3801], [0.0, 8.5015, 10.2602], [3.769, 4.1977, 12.1561], [1.882, 10.7057, 14.0139], [5.6581, 9.1604, 12.1485], [3.769, 5.6712, 14.0916], [5.6683, 9.2881, 15.9672], [7.5257, 4.1827, 12.1558], [5.6558, 10.7057, 14.0139], [7.4469, 4.3341, 15.9847], [0.0123, 4.1827, 12.1557], [7.5333, 5.7513, 14.0162], [0.0909, 4.3344, 15.9846], [1.8798, 9.1605, 12.1485], [0.0045, 5.7513, 14.0161], [1.8696, 9.2881, 15.9673], [3.7689, 11.3748, 12.1476], [1.8936, 3.5224, 14.0401], [3.7689, 11.3031, 15.7507], [5.6425, 6.3997, 12.1456], [3.769, 8.4871, 14.0443], [5.656, 6.4606, 15.7403], [7.5399, 11.3696, 12.1505], [5.6443, 3.5225, 14.04], [7.5395, 11.3713, 15.7764], [-0.0019, 1.4248, 12.1505], [7.5574, 8.5081, 14.0748], [-0.0018, 1.4265, 15.7765], [1.8954, 6.3997, 12.1456], [-0.0194, 8.5081, 14.0748], [1.882, 6.4606, 15.7401]]}}}, {"form": 2, "energy, eV": {"r²SCAN": 0.85, "PBEsol": 0.9, "RPBE": 0.77}, "in r²SCAN": {"parts": [{"part": "Si vacancy", "site's depth under the top": 0.0}], "other atoms far off any site, with that distance": [["Si", 2.14]]}}, {"form": 3, "energy, eV": {"r²SCAN": 0.85, "PBEsol": 0.9, "RPBE": 0.77}, "in r²SCAN": {"parts": [{"part": "Si vacancy", "site's depth under the top": 0.0}], "other atoms far off any site, with that distance": [["Si", 2.14]]}}, {"form": 4, "energy, eV": {"r²SCAN": 0.88, "PBEsol": 0.92, "RPBE": 0.8}, "in r²SCAN": {"parts": [{"part": "Si vacancy", "site's depth under the top": 0.0}], "other atoms far off any site, with that distance": [["Si", 2.15]]}}, {"form": 5, "energy, eV": {"r²SCAN": 1.12, "PBEsol": 1.27, "RPBE": 1.05}, "in r²SCAN": {"parts": [{"part": "Si vacancy", "site's depth under the top": 0.0}, {"part": "Si vacancy", "site's depth under the top": 0.0}, {"part": "Si adatom", "height over the top": 0.7, "straight beneath": "Zr, 2.7 down", "neighbours": {"Zr": "1 at 2.68, 2 at 2.80, 1 at 2.83"}}], "the parts' distances from each other": [3.77, 2.2, 2.21]}}, {"form": 6, "energy, eV": {"r²SCAN": 2.3, "PBEsol": 2.38, "RPBE": 2.09}, "in r²SCAN": {"parts": [{"part": "Si vacancy", "site's depth under the top": 0.0}, {"part": "Si vacancy", "site's depth under the top": 0.0}, {"part": "Si adatom", "height over the top": 1.65, "straight beneath": "Si, 3.6 down", "neighbours": {"Si": "1 at 2.37", "Zr": "1 at 2.63, 1 at 2.64"}}], "the parts' distances from each other": [5.32, 4.38, 4.17]}}], "hops, with energies likewise": [{"hop": 1, "from form": 1, "to form": 3, "moves": ["Si goes 2.16 Å, from Si's site to off the sites"], "saddle, eV": {"r²SCAN": 1.04, "PBEsol": 0.99, "RPBE": 0.94}, "note": "To within 0.15 Å, its saddle is also that of hop 2, and they share its rate in the diffusion."}, {"hop": 2, "from form": 1, "to form": 2, "moves": ["Si goes 2.15 Å, from Si's site to off the sites"], "saddle, eV": {"r²SCAN": 1.04, "PBEsol": 0.99, "RPBE": 0.94}, "note": "To within 0.15 Å, its saddle is also that of hop 1, and they share its rate in the diffusion."}, {"hop": 3, "from form": 4, "to form": 1, "moves": ["Si goes 2.14 Å, from off the sites to Si's site"], "saddle, eV": {"r²SCAN": 1.11, "PBEsol": 1.05, "RPBE": 0.98}}, {"hop": 4, "from form": 1, "to form": 5, "moves": ["Si goes 2.14 Å, from Si's site to off the sites"], "saddle, eV": {"r²SCAN": 1.17, "PBEsol": 1.29, "RPBE": 1.09}, "r²SCAN Vineyard prefactor from form 1, THz": 37.0}, {"hop": 5, "from form": 4, "to form": 6, "moves": ["Si goes 2.71 Å"], "saddle, eV": {"r²SCAN": 2.6, "PBEsol": 2.59, "RPBE": 2.35}}, {"hop": 6, "from form": 1, "to form": 3, "moves": ["Si goes 4.2 Å, from Si's site to off the sites"], "saddle, eV": {"r²SCAN": 2.91, "PBEsol": 2.96, "RPBE": 2.66}, "r²SCAN Vineyard prefactor from form 1, THz": 120.0}, {"hop": 7, "from form": 2, "to form": 6, "moves": ["Si goes 3.24 Å"], "saddle, eV": {"r²SCAN": 2.98, "PBEsol": 3.04, "RPBE": 2.72}, "r²SCAN Vineyard prefactor from form 1, THz": 71.0}], "directions": {"along [100]": {"the hops in one period of r²SCAN's route, each in some orientation and sense": [4, 4], "limiting hop": {"r²SCAN": 4, "PBEsol": 4, "RPBE": 4}, "migration barrier, eV": {"r²SCAN": 1.17, "PBEsol": 1.29, "RPBE": 1.09, "spread": "0.21 eV, or 17% of their mean size"}, "activation energy, with its formation, eV": {"r²SCAN": 2.88, "PBEsol": 3.01, "RPBE": 2.71, "spread": "0.30 eV, or 10% of their mean size"}, "rates": {"r²SCAN unstable mode, i THz": 2.5, "r²SCAN Vineyard prefactor from form 1, in the fixed cell, THz": 37.0, "log10 of the passages over one such saddle each way, per second, over the number of defects in the lowest form": {"100 °C": {"r²SCAN": -2.3, "PBEsol": -3.9, "RPBE": -1.1, "spread": 2.8}, "300 °C": {"r²SCAN": 3.2, "PBEsol": 2.2, "RPBE": 4.0, "spread": 1.8}, "400 °C": {"r²SCAN": 4.8, "PBEsol": 3.9, "RPBE": 5.4, "spread": 1.5}}}, "log10 of the defect's own diffusion coefficient at 300 °C, in cm²/s": {"r²SCAN": -11.9, "PBEsol": -13.0, "RPBE": -11.1}, "log10 of δD, in cm³/s": {"100 °C": {"r²SCAN": -48.0, "PBEsol": -49.8, "RPBE": -45.7, "spread": 4.1}, "300 °C": {"r²SCAN": -34.5, "PBEsol": -35.6, "RPBE": -33.0, "spread": 2.6}, "400 °C": {"r²SCAN": -30.7, "PBEsol": -31.7, "RPBE": -29.4, "spread": 2.3}}, "limiting saddle, in r²SCAN": {"moving atoms": [{"element": "Si", "off the straight line": 0.14, "neighbours": {"Zr": "1 at 2.67, 1 at 2.68, 1 at 2.80, 1 at 3.18"}, "Bader charge": -1.45}], "structure": {"elements, in order": "Si15Zr15Si14Zr15", "positions": [[1.8845, 10.72, 6.5], [3.769, 4.1972, 8.3801], [1.8845, 10.72, 10.2602], [3.769, 5.7476, 6.5], [5.6534, 9.1696, 8.3801], [3.769, 5.7476, 10.2602], [5.6534, 10.72, 6.5], [7.5379, 4.1972, 8.3801], [5.6534, 10.72, 10.2602], [7.5379, 5.7476, 6.5], [0.0, 4.1972, 8.3801], [7.5379, 5.7476, 10.2602], [0.0, 5.7476, 6.5], [1.8845, 9.1696, 8.3801], [0.0, 5.7476, 10.2602], [1.8845, 3.5291, 6.5], [3.769, 11.3881, 8.3801], [1.8845, 3.5291, 10.2602], [3.769, 8.5015, 6.5], [5.6534, 6.4157, 8.3801], [3.769, 8.5015, 10.2602], [5.6534, 3.5291, 6.5], [7.5379, 11.3881, 8.3801], [5.6534, 3.5291, 10.2602], [7.5379, 8.5015, 6.5], [0.0, 1.4433, 8.3801], [7.5379, 8.5015, 10.2602], [0.0, 8.5015, 6.5], [1.8845, 6.4157, 8.3801], [0.0, 8.5015, 10.2602], [3.7617, 4.2008, 12.1361], [1.9334, 10.7278, 14.0471], [5.6554, 9.1343, 12.1463], [3.7599, 5.6854, 14.0621], [5.6373, 9.1726, 15.9448], [7.5407, 4.192, 12.1617], [5.6605, 10.6375, 14.0107], [6.1143, 3.5365, 16.6208], [0.0054, 4.1953, 12.1565], [7.5478, 5.7068, 14.0667], [0.1347, 4.3053, 15.9791], [1.8792, 9.1693, 12.1591], [-0.0392, 5.7606, 14.0489], [1.8155, 9.3093, 15.9879], [3.7736, 11.3658, 12.1487], [1.8946, 3.5398, 14.0128], [3.8891, 11.358, 15.8282], [5.6555, 6.3938, 12.1507], [3.7517, 8.481, 14.0627], [5.6482, 6.1748, 15.8018], [7.5394, 11.3657, 12.1545], [5.6371, 3.4955, 13.9976], [7.4358, 11.2595, 15.8983], [0.0033, 1.4319, 12.1569], [7.5632, 8.4833, 14.0633], [0.0267, 1.4722, 15.7551], [1.876, 6.4095, 12.1563], [-0.0049, 8.5274, 14.0492], [1.8725, 6.4557, 15.7433]]}}}, "across [100]": {"the hops in one period of r²SCAN's route, each in some orientation and sense": [6, 1], "limiting hop": {"r²SCAN": 6, "PBEsol": 6, "RPBE": 6}, "migration barrier, eV": {"r²SCAN": 2.91, "PBEsol": 2.96, "RPBE": 2.66, "spread": "0.30 eV, or 10% of their mean size"}, "activation energy, with its formation, eV": {"r²SCAN": 4.62, "PBEsol": 4.67, "RPBE": 4.28, "spread": "0.39 eV, or 9% of their mean size"}, "rates": {"r²SCAN unstable mode, i THz": 3.4, "r²SCAN Vineyard prefactor from form 1, in the fixed cell, THz": 120.0, "log10 of the passages over one such saddle each way, per second, over the number of defects in the lowest form": {"100 °C": {"r²SCAN": -25.3, "PBEsol": -25.9, "RPBE": -21.9, "spread": 4.0}, "300 °C": {"r²SCAN": -11.5, "PBEsol": -11.9, "RPBE": -9.3, "spread": 2.6}, "400 °C": {"r²SCAN": -7.7, "PBEsol": -8.1, "RPBE": -5.8, "spread": 2.3}}}, "log10 of the defect's own diffusion coefficient at 300 °C, in cm²/s": {"r²SCAN": -25.8, "PBEsol": -26.2, "RPBE": -23.6}, "log10 of δD, in cm³/s": {"100 °C": {"r²SCAN": -70.1, "PBEsol": -70.9, "RPBE": -65.6, "spread": 5.3}, "300 °C": {"r²SCAN": -48.4, "PBEsol": -48.8, "RPBE": -45.4, "spread": 3.4}, "400 °C": {"r²SCAN": -42.3, "PBEsol": -42.7, "RPBE": -39.8, "spread": 2.9}}, "limiting saddle, in r²SCAN": {"moving atoms": [{"element": "Si", "off the straight line": 1.01, "neighbours": {"Zr": "2 at 2.56", "Si": "1 at 3.13"}, "Bader charge": -0.82}], "structure": {"elements, in order": "Si15Zr15Si14Zr15", "positions": [[1.8845, 10.72, 6.5], [3.769, 4.1972, 8.3801], [1.8845, 10.72, 10.2602], [3.769, 5.7476, 6.5], [5.6534, 9.1696, 8.3801], [3.769, 5.7476, 10.2602], [5.6534, 10.72, 6.5], [7.5379, 4.1972, 8.3801], [5.6534, 10.72, 10.2602], [7.5379, 5.7476, 6.5], [0.0, 4.1972, 8.3801], [7.5379, 5.7476, 10.2602], [0.0, 5.7476, 6.5], [1.8845, 9.1696, 8.3801], [0.0, 5.7476, 10.2602], [1.8845, 3.5291, 6.5], [3.769, 11.3881, 8.3801], [1.8845, 3.5291, 10.2602], [3.769, 8.5015, 6.5], [5.6534, 6.4157, 8.3801], [3.769, 8.5015, 10.2602], [5.6534, 3.5291, 6.5], [7.5379, 11.3881, 8.3801], [5.6534, 3.5291, 10.2602], [7.5379, 8.5015, 6.5], [0.0, 1.4433, 8.3801], [7.5379, 8.5015, 10.2602], [0.0, 8.5015, 6.5], [1.8845, 6.4157, 8.3801], [0.0, 8.5015, 10.2602], [3.7584, 4.1999, 12.1628], [1.8917, 10.5903, 14.2011], [5.6531, 9.1503, 12.1375], [3.7452, 5.652, 14.1185], [5.6275, 9.2763, 15.945], [7.5378, 4.1815, 12.1497], [5.6877, 10.6893, 13.9869], [7.4926, 4.3256, 15.9563], [0.0163, 4.1805, 12.1493], [7.513, 5.7487, 14.0003], [0.0782, 4.4005, 15.9622], [1.8808, 9.1924, 12.1749], [-0.0088, 5.7576, 13.9818], [1.9119, 10.9553, 17.3099], [3.7455, 11.3752, 12.1724], [1.8795, 3.5141, 14.0405], [3.9014, 11.4313, 15.7714], [5.6287, 6.4002, 12.1403], [3.7862, 8.4703, 14.0015], [5.6537, 6.4595, 15.7512], [7.5448, 11.3781, 12.128], [5.6643, 3.5303, 14.0056], [7.543, 11.4004, 15.7676], [0.0273, 1.4279, 12.176], [7.5497, 8.5204, 14.0559], [-0.0907, 1.529, 15.8147], [1.9005, 6.4158, 12.1452], [-0.0287, 8.5038, 14.0341], [1.8286, 6.4972, 15.6925]]}}}}, "in a cell of 96 sites, which isn't used": {"effective formation energy, eV": {"r²SCAN": 1.68, "PBEsol": 1.69, "RPBE": 1.6}, "migration barrier, eV": {"along [100]": {"r²SCAN": 1.23, "PBEsol": 1.35, "RPBE": 1.14}}}, "for reference, copper's vacancy on (111), calculated alike": {"migration barrier, eV": {"r²SCAN": 0.74, "PBEsol": 0.75, "RPBE": 0.63}, "activation energy, with its formation, eV": {"r²SCAN": 1.61, "PBEsol": 1.68, "RPBE": 1.35}}, "doubts": ["Some of these results are doubtful; see the notes after them."], "notes_on_the_results": {"doubts": ["Its lowest form, or one on its route, disturbs atoms half a cell apart, and so feels its own image. A larger cell could change its energies by more than in our tests. ", "A repeat in a wider cell, of 96 sites, isn't used, since it lacks a barrier, in some direction or method, that this one has.", "The search found other magnetic states, lower by up to 0.03 eV in r²SCAN. Their energies are used, but their structures weren't relaxed again. r²SCAN tends to overstate metals' magnetism.", "In r²SCAN the Si adatom on (001) forms for under 0.15 eV, so in equilibrium this face wouldn't stay as it was cut."]}, "run_times": ["r²SCAN relaxation of the crystal, and its stresses in each functional, in the DFT code (4 atoms): 122 s on 16 vCPUs (AMD EPYC).", "r²SCAN relaxation of the clean face in the DFT code (12 atoms): 10 s on 16 vCPUs (AMD EPYC).", "r²SCAN relaxation, 9 runs (59 to 96 atoms): 9 to 16 s each on one H100.", "r²SCAN single point, with a search for lower electronic states, in the DFT code, 17 runs (59 to 96 atoms): 21 to 43 s each on one H100.", "PBEsol single point, with a search for lower electronic states, in the DFT code, 17 runs (59 to 96 atoms): 12 to 27 s each on one H100.", "RPBE single point, with a search for lower electronic states, in the DFT code, 17 runs (59 to 96 atoms): 12 to 26 s each on one H100.", "r²SCAN vibrations in the DFT code, 2 runs (60 to 96 atoms): 26 to 29 s each on one H100.", "search for forms and paths on a learned potential, 3 runs (59 to 95 atoms): 368 to 754 s each on 16 vCPUs (Intel Xeon).", "r²SCAN single points on proposed structures in the DFT code, 4 runs (59 to 95 atoms): 9 to 14 s each on one H100.", "r²SCAN climbing-image elastic band in the DFT code, 11 runs (59 to 95 atoms): 16 to 39 s each on one H100.", "r²SCAN vibrations, for some of the atoms, in the DFT code, 11 runs (59 to 95 atoms): 37 to 97 s each on one H100."]}